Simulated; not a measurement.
{"material": "amorphous SiO₂/largely crystalline HfO₂ with an oxide layer of 75% U and 25% Be", "family": "dipole layers between amorphous silica and largely crystalline hafnia", "design": {"dopant": "Be", "codopant": "U", "share": 75}, "added_cations_1e14_per_cm2": {"Be": 1.81, "U": 5.44}, "method": "Learned potentials made this structure. NEP89 quenched the two films, and PET-MAD relaxed them, and then, with every mass set to 25 u, melted the middle of the stack at 5000 K, held it at 3200 K for 4.5 ps, cooled it to 1400 K in 9 ps and then to 100 K, and relaxed it. r²SCAN at 500 eV (PAW, Γ point, dipole correction) then relaxed it for up to 12 steps, towards 0.12 eV/Å. Atoms tagged 0 stayed where the potentials put them, and those tagged 2 moved as one body. The undoped stacks' and crystalline oxides' values were calculated beforehand in the DFT code, with the same PAW files. A threshold shift is the vacuum step of a blank, which is the same stack with a layer of HfO₂, less this stack's.", "check_against_measurements": "This method missed its check: for six elements, differences between mean shifts were 0.32 V off, where 0.25 was allowed and predicting no change gives 0.44. That supports a large change's direction, and not its size. The other quantities are unchecked. No measured shift was compared for Be. No measured shift was compared for U.", "limits": "There is no silicon channel, gate metal or fixed charge, and the layer was put at the interface by hand. The potentials have no explicit long-range electrostatics. PET-MAD's energies favour large dipoles more than r²SCAN's do, so it probably exaggerates differences between layers. The slab's free faces can set its gap. The melt's height is fixed by an assumed volume for each oxide, which the added thickness mostly repeats.", "note": "This is one small glass. Its step scatters from glass to glass by 0.6 to 1.2 V, depending on the layer, so only the mean of many is a prediction. A state's shares are as the DFT code divides it among the atoms, and another division would give other shares.", "zero_of_the_shifts": "The blank only adds HfO₂ to HfO₂, which should shift nothing, yet its vacuum step lies 0.26 ± 0.05 V from that of the stack with no layer, for an unknown cause. So the zero of these shifts is unsure by about that much, and those from the blank were mostly more negative than the measured ones. This layer's mean shift is negative from the blank and positive from the stack with no layer, so the calculation doesn't show which way it moves a threshold.", "threshold_shift_of_all_cells_V": {"mean": -0.044, "standard_error": 0.062, "cells": 123, "mean_from_the_stack_with_no_layer": 0.228}, "r2SCAN": {"vacuum_step_hafnia_less_silica_eV": -0.917, "slab_gap_eV": 1.208, "highest_filled_state_shares": {"O": 0.95, "Si": 0.0, "Hf": 0.05, "U": 0.0, "Be": 0.0}, "lowest_empty_state_shares": {"O": 0.11, "Si": 0.0, "Hf": 0.0, "U": 0.89, "Be": 0.0}, "threshold_shift_V": -0.378, "largest_force_left_eV_per_angstrom": 0.088, "dopants": {"Be": {"effective_coordination_number": 3.22, "oxygen_bond_angstrom": 1.571, "share_of_its_oxygens_on_Si": 0.43, "share_of_its_oxygens_on_Hf": 0.43}, "U": {"effective_coordination_number": 4.19, "oxygen_bond_angstrom": 1.992, "share_of_its_oxygens_on_Si": 0.35, "share_of_its_oxygens_on_Hf": 0.17}}, "Si_O_Si_bridges": 39, "oxygens_on_one_Si": 18, "O_O_bonds": 0}, "structure_from_the_learned_potentials": {"cell_angstrom": [10.5, 10.5, 30.0], "elements": "O O Si O O O O Si O O O Si O O O Si O Si Si O O O O O O O Si O Si Si O O O Si O O Si O Si O Si O O O O Si O O Si O Si O O O O Si O O Si O O Si Si O O Si Si O Si Si O O O O Hf O O O O O O O O O Hf Hf O Hf Hf O O Hf O Hf O O O Hf O Hf Hf O O O O O O Hf Hf O O O Hf Hf O O Hf O Hf O O Hf O O O Hf O O O O Hf Hf O Hf O O O Hf O O O O Hf Hf O O O O O U O Be U O O O O U O O U U O Be O O O O O O U O", "tags": "1000100110000110010010110010011010101111100110011111001110000100111100112212111222122212111221121121212122212211121212112222122111122211211121211111111111111111111111111111", "positions_angstrom": [[6.52, 9.057, 9.925], [10.329, 9.98, 5.533], [3.38, 1.358, 6.236], [6.757, 5.049, 8.43], [1.148, 9.408, 9.625], [6.169, 8.656, 5.732], [4.841, 9.188, 7.915], [4.644, 7.831, 17.957], [7.366, 2.654, 12.905], [3.032, 5.545, 5.308], [8.821, 7.913, 5.609], [7.364, 7.682, 6.276], [7.902, 3.769, 6.461], [8.192, 7.073, 10.41], [3.257, 2.159, 10.559], [0.332, 0.782, 6.351], [10.494, 8.426, 7.641], [4.181, 2.082, 9.237], [10.331, 9.633, 8.73], [9.469, 2.91, 8.457], [9.573, 1.001, 10.606], [4.723, 3.605, 9.057], [5.124, 6.092, 10.246], [5.171, 0.809, 9.637], [10.488, 4.592, 6.753], [1.016, 7.548, 5.342], [9.898, 2.522, 10.012], [3.54, 8.05, 5.97], [9.413, 3.357, 6.896], [7.586, 8.775, 13.255], [10.098, 0.923, 13.249], [0.295, 0.471, 7.955], [2.025, 2.577, 12.737], [10.304, 8.426, 6.011], [2.273, 4.803, 11.453], [1.853, 0.997, 5.915], [1.369, 8.952, 11.126], [8.704, 7.617, 13.017], [1.206, 5.811, 10.788], [8.04, 10.078, 12.349], [9.536, 0.101, 11.979], [9.912, 2.078, 6.029], [6.963, 6.157, 5.972], [8.994, 3.481, 10.937], [0.895, 5.242, 9.279], [3.625, 4.202, 6.074], [1.872, 6.428, 7.473], [2.365, 10.08, 11.818], [7.792, 8.256, 9.395], [4.113, 8.979, 10.464], [5.767, 4.681, 9.656], [0.926, 2.787, 10.209], [3.558, 1.579, 7.843], [3.666, 2.724, 5.384], [6.43, 3.868, 10.844], [5.13, 9.674, 9.425], [7.076, 5.554, 16.68], [4.324, 0.111, 5.769], [2.386, 6.914, 5.989], [5.187, 4.408, 6.441], [7.48, 7.823, 7.875], [8.798, 6.519, 11.845], [4.714, 9.126, 6.314], [2.556, 3.998, 7.297], [10.304, 6.027, 11.554], [0.037, 0.269, 17.46], [7.706, 3.786, 11.829], [5.458, 0.494, 13.789], [6.7, 4.818, 6.818], [1.29, 4.928, 7.709], [7.911, 5.287, 12.394], [8.915, 9.408, 9.394], [6.294, 5.594, 24.628], [1.044, 8.348, 22.868], [6.683, 3.141, 19.592], [1.035, 5.62, 22.676], [4.613, 5.462, 12.982], [3.592, 8.036, 13.166], [6.206, 8.145, 12.648], [4.547, 8.35, 22.856], [4.546, 0.375, 22.671], [6.294, 0.344, 24.623], [1.895, 7.368, 11.039], [2.791, 5.595, 24.622], [9.796, 9.468, 23.165], [8.042, 1.631, 24.26], [2.785, 4.441, 17.649], [8.042, 6.88, 24.258], [0.784, 5.983, 20.453], [2.737, 3.022, 15.3], [6.432, 0.674, 16.522], [4.544, 1.633, 24.254], [4.542, 3.098, 22.865], [4.604, 0.037, 20.558], [9.843, 4.477, 20.971], [9.793, 8.033, 24.692], [0.462, 5.032, 18.639], [7.859, 0.321, 20.588], [6.291, 8.035, 24.68], [4.553, 6.051, 20.617], [4.543, 6.885, 24.249], [9.515, 9.686, 20.89], [6.291, 2.785, 24.689], [5.303, 3.581, 15.243], [1.039, 3.096, 22.865], [9.79, 5.591, 24.628], [8.049, 8.345, 22.867], [7.334, 9.508, 16.791], [9.789, 4.215, 23.158], [9.79, 2.783, 24.685], [8.284, 7.065, 18.673], [2.814, 9.671, 21.036], [9.52, 8.6, 19.191], [2.79, 4.216, 23.158], [9.665, 7.095, 20.836], [2.797, 8.034, 24.679], [2.308, 8.771, 19.313], [9.797, 0.342, 24.637], [5.335, 4.825, 16.799], [10.46, 9.232, 11.857], [2.791, 2.784, 24.685], [2.796, 9.467, 23.154], [8.049, 0.369, 22.68], [4.544, 5.62, 22.672], [4.557, 2.614, 12.885], [1.042, 1.631, 24.257], [2.798, 0.343, 24.622], [6.292, 6.955, 20.796], [3.682, 1.241, 19.29], [6.316, 9.608, 21.129], [7.983, 5.998, 20.568], [6.293, 4.216, 23.159], [8.04, 3.091, 22.865], [1.04, 6.882, 24.256], [7.58, 9.277, 14.798], [1.254, 2.61, 19.708], [8.041, 5.619, 22.676], [3.061, 3.07, 19.233], [6.056, 1.526, 20.503], [3.237, 4.342, 20.775], [1.039, 0.373, 22.676], [5.163, 3.5, 18.371], [6.3, 9.468, 23.154], [10.021, 3.247, 19.149], [6.274, 4.444, 20.982], [7.89, 2.628, 15.554], [0.804, 10.042, 18.735], [2.585, 0.558, 14.172], [5.793, 8.262, 16.967], [3.612, 1.031, 12.429], [1.008, 0.429, 16.204], [2.012, 3.206, 11.17], [1.033, 1.768, 14.576], [10.489, 3.146, 15.078], [4.458, 8.933, 19.179], [0.777, 7.508, 19.01], [8.462, 2.171, 19.971], [6.652, 1.717, 14.663], [7.741, 9.8, 18.881], [1.802, 5.293, 14.628], [1.819, 5.892, 16.768], [3.475, 4.327, 14.078], [9.442, 9.564, 17.158], [7.93, 5.802, 17.86], [3.912, 5.814, 15.802], [3.05, 7.838, 17.538], [8.078, 4.586, 18.929], [0.609, 7.054, 16.22], [4.879, 6.295, 18.528], [9.944, 1.725, 17.82], [4.461, 7.286, 11.79], [2.741, 6.974, 20.465]]}, "structure_after_r2SCAN": {"cell_angstrom": [10.5, 10.5, 30.0], "elements": "O O Si O O O O Si O O O Si O O O Si O Si Si O O O O O O O Si O Si Si O O O Si O O Si O Si O Si O O O O Si O O Si O Si O O O O Si O O Si O O Si Si O O Si Si O Si Si O O O O Hf O O O O O O O O O Hf Hf O Hf Hf O O Hf O Hf O O O Hf O Hf Hf O O O O O O Hf Hf O O O Hf Hf O O Hf O Hf O O Hf O O O Hf O O O O Hf Hf O Hf O O O Hf O O O O Hf Hf O O O O O U O Be U O O O O U O O U U O Be O O O O O O U O", "tags": "1000100110000110010010110010011010101111100110011111001110000100111100112212111222122212111221121121212122212211121212112222122111122211211121211111111111111111111111111111", "positions_angstrom": [[6.524, 9.058, 9.914], [10.329, 9.98, 5.533], [3.38, 1.358, 6.236], [6.757, 5.049, 8.43], [1.143, 9.369, 9.622], [6.169, 8.656, 5.732], [4.841, 9.188, 7.915], [4.325, 7.562, 17.852], [7.345, 2.6, 12.896], [3.032, 5.545, 5.308], [8.821, 7.913, 5.609], [7.364, 7.682, 6.276], [7.902, 3.769, 6.461], [8.146, 7.032, 10.416], [3.237, 2.13, 10.551], [0.332, 0.782, 6.351], [10.494, 8.426, 7.641], [4.179, 2.081, 9.237], [10.331, 9.633, 8.73], [9.469, 2.91, 8.457], [9.498, 0.976, 10.586], [4.723, 3.605, 9.057], [5.049, 6.096, 10.193], [5.191, 0.822, 9.625], [10.488, 4.592, 6.753], [1.016, 7.548, 5.342], [9.847, 2.498, 10.011], [3.54, 8.05, 5.97], [9.413, 3.357, 6.896], [7.52, 8.716, 13.206], [10.039, 0.909, 13.208], [0.295, 0.471, 7.955], [2.023, 2.447, 12.748], [10.304, 8.426, 6.011], [2.194, 4.724, 11.518], [1.853, 0.997, 5.915], [1.306, 8.909, 11.127], [8.671, 7.585, 13.016], [1.176, 5.758, 10.81], [7.976, 10.032, 12.326], [9.467, 0.072, 11.953], [9.912, 2.078, 6.029], [6.963, 6.157, 5.972], [8.929, 3.456, 10.921], [0.919, 5.216, 9.289], [3.625, 4.202, 6.074], [1.872, 6.428, 7.473], [2.265, 10.052, 11.811], [7.786, 8.234, 9.396], [4.134, 9.064, 10.529], [5.748, 4.698, 9.648], [0.869, 2.743, 10.246], [3.558, 1.579, 7.843], [3.666, 2.724, 5.384], [6.378, 3.915, 10.878], [5.141, 9.687, 9.422], [6.772, 5.3, 16.605], [4.324, 0.111, 5.769], [2.386, 6.914, 5.989], [5.187, 4.408, 6.441], [7.48, 7.823, 7.875], [8.761, 6.48, 11.849], [4.714, 9.126, 6.314], [2.556, 3.998, 7.297], [10.268, 6.004, 11.544], [-0.278, -0.094, 17.371], [7.663, 3.761, 11.838], [5.328, 0.307, 13.611], [6.7, 4.818, 6.818], [1.29, 4.928, 7.709], [7.912, 5.24, 12.441], [8.928, 9.367, 9.408], [5.946, 5.217, 24.549], [0.696, 7.971, 22.789], [6.35, 2.779, 19.519], [0.688, 5.243, 22.598], [4.425, 5.507, 12.985], [3.589, 8.118, 13.117], [6.182, 8.046, 12.545], [4.2, 7.972, 22.777], [4.199, -0.003, 22.592], [5.947, -0.034, 24.545], [1.873, 7.327, 11.067], [2.444, 5.218, 24.543], [9.449, 9.09, 23.086], [7.695, 1.254, 24.182], [2.507, 4.248, 17.629], [7.695, 6.502, 24.179], [0.436, 5.615, 20.38], [2.606, 2.921, 15.284], [6.248, 0.551, 16.394], [4.196, 1.255, 24.176], [4.195, 2.721, 22.787], [4.261, -0.3, 20.495], [9.512, 4.108, 20.864], [9.446, 7.655, 24.614], [0.089, 4.692, 18.488], [7.523, -0.027, 20.522], [5.944, 7.658, 24.601], [4.23, 5.69, 20.555], [4.196, 6.507, 24.171], [9.164, 9.313, 20.802], [5.944, 2.408, 24.61], [5.098, 3.416, 15.148], [0.692, 2.718, 22.786], [9.443, 5.213, 24.549], [7.702, 7.967, 22.789], [7.022, 9.307, 16.719], [9.442, 3.837, 23.079], [9.443, 2.406, 24.607], [7.947, 6.723, 18.62], [2.479, 9.299, 20.956], [9.192, 8.244, 19.106], [2.443, 3.839, 23.079], [9.337, 6.726, 20.767], [2.45, 7.657, 24.6], [1.979, 8.399, 19.25], [9.45, -0.035, 24.558], [5.041, 4.59, 16.793], [10.385, 9.198, 11.825], [2.444, 2.407, 24.606], [2.449, 9.09, 23.075], [7.702, -0.008, 22.601], [4.197, 5.242, 22.594], [4.55, 2.494, 12.867], [0.694, 1.254, 24.178], [2.451, -0.034, 24.543], [5.96, 6.596, 20.747], [3.363, 0.932, 19.228], [5.972, 9.26, 21.036], [7.646, 5.638, 20.508], [5.946, 3.839, 23.081], [7.693, 2.714, 22.786], [0.693, 6.504, 24.178], [7.392, 9.185, 14.739], [0.922, 2.309, 19.558], [7.694, 5.242, 22.597], [2.739, 2.748, 19.126], [5.725, 1.177, 20.428], [2.929, 3.967, 20.678], [0.692, -0.004, 22.597], [4.855, 3.188, 18.277], [5.953, 9.09, 23.076], [9.662, 2.888, 19.035], [5.936, 4.086, 20.896], [7.658, 2.563, 15.534], [0.479, 9.667, 18.64], [2.576, 0.433, 14.176], [5.447, 8.084, 16.857], [3.61, 0.902, 12.41], [0.74, 0.132, 16.146], [1.978, 3.115, 11.18], [0.987, 1.568, 14.626], [10.43, 2.826, 15.396], [4.107, 8.637, 19.076], [0.446, 7.132, 18.923], [8.13, 1.832, 19.919], [6.462, 1.656, 14.584], [7.428, 9.503, 18.773], [1.55, 5.112, 14.527], [1.452, 5.585, 16.719], [3.279, 4.239, 14.002], [9.133, 9.203, 17.042], [7.627, 5.469, 17.8], [3.627, 5.564, 15.722], [2.716, 7.494, 17.442], [7.732, 4.235, 18.831], [0.226, 6.711, 16.155], [4.606, 6.039, 18.433], [9.561, 1.323, 17.756], [4.4, 7.27, 11.769], [2.408, 6.589, 20.376]]}, "run_times": ["melt and quench of 2 cells with the learned potential PET-MAD, 64 runs (172 atoms): 2,895 to 4,950 s each on 4 vCPUs (AMD EPYC, Intel Xeon).", "r²SCAN relaxation, 128 runs (172 atoms): 465 to 4,455 s each on 16 vCPUs (AMD EPYC, Intel Xeon).", "HSE06 single point, 4 runs (172 atoms): 569 to 924 s each on 16 vCPUs (AMD EPYC)."]}